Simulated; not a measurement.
{"formula": "SrF2", "space_group": "Fm-3m", "property": "the thermal expansion, the Grüneisen parameter, and the volume and bulk modulus when warm", "method": {"name": "quasi-harmonic phonons, starting from the crystal as relaxed in r²SCAN", "program": "The DFT code; the learned potential PET-OMAD; the learned potential PET-MAD; the learned potential PET-OMat", "settings": {"functional": "r2SCAN", "axes": false}, "run_in": "r²SCAN", "by_quantity": ["bulk modulus: r²SCAN, Reuss's bound at 300 K", "Grüneisen parameter, linear thermal expansion: r²SCAN, quasi-harmonic to first order, at 300 K", "heat capacity: r²SCAN, quasi-harmonic to first order, at constant pressure, with the electrons' part, if any, at 300 K", "mean linear thermal expansion: r²SCAN, quasi-harmonic to first order"], "in_general": "Phonons at a few wavevectors are calculated with the crystal pulled and pushed, after relaxing it in the chosen functional. Grüneisen's relation gives the expansion, at the volume of 0 K. Further anharmonicity and magnetic disorder are left out. For 50 simple crystals at 300 K, PBEsol and r²SCAN were typically 5–10% off measurement, and one time in ten a quarter off (Adachi, 2009; Corruccini and Gniewek, 1961; others). The DFT code gives the forces and stresses. Our own scripts take the compliance and the phonons by finite differences, and sum over the modes. Learned potentials, on structures that they relaxed, usually guide the choice of wavevectors and swelling.", "caveats": ["Learned potentials only chose its wavevectors and screened its stability.", "Here the full approximation takes each frequency as a straight line in the strain. In our test on seven cubic crystals, a fifth to a third of its rise over the first-order value came from that simplification.", "This first-order formula was chosen here over the full quasi-harmonic one because it matched measured expansions better, and this crystal may have been among those compared."]}, "caution": "Some of these results are doubtful; see the notes after them.", "structure": {"cell": {"a": 5.791}, "sites": [["Sr", "4a", 0, 0, 0], ["F", "8c", 0.25, 0.25, 0.25]], "relaxed_in": "r²SCAN", "starting_structure": "a measured one from the Crystallography Open Database"}, "values": {"mean_linear_thermal_expansion_at_300_K_by_r²SCAN_in_10⁻⁶/K": 17.7, "mean_linear_thermal_expansion_from_300_to_1000_K_by_r²SCAN_in_10⁻⁶/K": 19.0, "mean_Grüneisen_parameter_at_300_K_by_r²SCAN": 1.66, "thermal_pressure_coefficient_at_300_K_by_r²SCAN_in_MPa/K": 3.82, "Reuss_bulk_modulus_at_300_K_by_r²SCAN_in_GPa": "68.9 (and 74.4 at 0 K without vibrations)", "heat_capacity_at_constant_pressure_at_300_K_by_r²SCAN_in_J/(K·mol_of_atoms)": 23.3, "volume_at_300_K_with_vibrations_by_r²SCAN_in_Å³_per_atom": "16.49 (and 16.18 without them)", "mean_linear_thermal_expansion_at_300_K_in_the_full_quasi-harmonic_approximation_by_r²SCAN_in_10⁻⁶/K": 19.4, "share_of_the_positive_part_of_the_expansion_at_300_K_that_modes_with_a_negative_Grüneisen_parameter_cancel_by_r²SCAN_in_%": 0}, "notes_on_the_results": {"notes": ["Thermal expansion, quasi-harmonic to first order, in the DFT code with r²SCAN. The phonons are frozen waves at 5 special wavevectors, in supercells of up to 12 atoms, with the crystal pulled and pushed by up to 0.8%. The wavevectors were chosen by the learned potentials PET-OMAD and PET-MAD, which give 20.4 and 17.2 × 10⁻⁶/K for the mean coefficient, on structures that the potentials relaxed and DFT didn't. In our tests such a set typically missed a denser one's mean coefficient by 1%, and one time in ten by 4%.", "At 300 K the mean linear coefficient is 17.7 × 10⁻⁶/K. The mean coefficient is 9.4 at 100 K, 15.8 at 200 K, 18.5 at 400 K, 18.9 at 500 K, 19.2 at 700 K and 19.4 at 1000 K, and averages 19.0 from 300 to 1000 K. By 1300 K its mean length has changed by over 1.7%, beyond which this first-order theory isn't trusted. At face value, and if the crystal stays solid, it gives 19.4 at 1300 K. The modes and the stiffness are kept as at 0 K, so a real crystal's coefficient usually rises further when hot.", "At 300 K the coefficient is the mean Grüneisen parameter, 1.66, times the heat capacity, 2.30 J/(K cm³), over three times the bulk modulus, 71.8 GPa by Reuss's bound, all at the volume that zero-point motion gives at 0 K. The first two multiply to the thermal pressure coefficient, by which the pressure rises at fixed volume: 3.82 MPa/K. The full quasi-harmonic approximation, which lets the crystal soften as it swells, gives 19.4 × 10⁻⁶/K, and in insulators tends to overshoot. Here the full approximation takes each frequency as a straight line in the strain. In our test on seven cubic crystals, a fifth to a third of its rise over the first-order value came from that simplification.", "The lowest third of the modes, at 127 cm⁻¹ on average and with 79% of their kinetic energy on Sr, have a Grüneisen parameter of 1.25, and add 4.7 × 10⁻⁶/K to the mean coefficient. For the middle third (215 cm⁻¹, 84% on F) those are 2.22 and 8.0, and for the highest (300 cm⁻¹, 95% on F) 1.52 and 5.0. In our test, a finer set of wavevectors typically moved such a parameter by under 0.1, but by up to 0.4, and a frequency by up to 6%. No mode at these wavevectors has a negative Grüneisen parameter.", "Zero-point motion changes the static crystal's volume by +0.92%, and warming to 300 K by a further +1.01%, which makes 16.49 Å³ per atom. That takes the bulk modulus from the static crystal's 74.4 GPa to 68.9. The heat capacity at 300 K is 22.7 J/(K·mol of atoms) at constant volume, and 23.3 at constant pressure.", "The calculated modes' frequencies follow, in cm⁻¹ at the volume of 0 K, with each one's Grüneisen parameter under an even pressure in brackets. At q = (1/4, 1/4, 1/4), which stands for 12.5% of the zone: 2 × 66 (0.32), 124 (1.84), 2 × 224 (2.44), 2 × 274 (1.68), 274 (1.54), 358 (1.14). At q = (1/2, 0, 0), which stands for 12.5% of the zone: 2 × 78 (1.08), 142 (1.25), 2 × 207 (2.55), 235 (1.92), 2 × 285 (1.63), 371 (1.16). At q = (3/4, 1/4, 1/4), which stands for 37.5% of the zone: 109 (0.89), 133 (1.03), 177 (2.19), 198 (2.26), 210 (2.37), 215 (1.94), 275 (1.78), 285 (1.48), 340 (1.24). At q = (1/2, 1/2, 0), which stands for 25.0% of the zone: 98 (0.62), 119 (1.43), 166 (1.70), 199 (2.49), 237 (1.91), 242 (1.91), 250 (2.11), 292 (1.35), 337 (1.25). At W, which stands for 12.5% of the zone: 133 (1.39), 168 (2.89), 2 × 170 (1.16), 180 (2.78), 2 × 244 (1.96), 301 (1.49), 336 (1.28). Here q is in the reciprocal axes of the conventional cell.", "In DFT the crystal is stable at the wavevectors that were calculated, near the volume that zero-point motion gives it, and hasn't been tested elsewhere. It is stable throughout the zone in the learned potentials PET-OMAD, PET-MAD and PET-OMat, on structures that the potentials relaxed and DFT didn't. Left out are defects, melting and other changes of phase, and any anharmonicity beyond the modes' shift with strain."], "on_the_method": {"caveats": ["The wavevectors were chosen by the learned potentials PET-OMAD and PET-MAD, which give 20.4 and 17.2 × 10⁻⁶/K for the mean coefficient, on structures that the potentials relaxed and DFT didn't. In our tests such a set typically missed a denser one's mean coefficient by 1%, and one time in ten by 4%.", "For the middle third (215 cm⁻¹, 84% on F) those are 2.22 and 8.0, and for the highest (300 cm⁻¹, 95% on F) 1.52 and 5.0. In our test, a finer set of wavevectors typically moved such a parameter by under 0.1, but by up to 0.4, and a frequency by up to 6%."]}}, "run_times": {"this_calculation": ["The learned potential PET-OMAD, relaxation, and quasi-harmonic phonons in supercells (3-atom unit cell): 27 s on 4 vCPUs (AMD EPYC).", "The learned potential PET-MAD, relaxation, and quasi-harmonic phonons in supercells (3-atom unit cell): 36 s on 4 vCPUs (AMD EPYC).", "The learned potential PET-OMat, relaxation, and quasi-harmonic phonons in supercells (3-atom unit cell): 25 s on 4 vCPUs (AMD EPYC).", "r²SCAN single point, 24 runs: from 1 s (3 atoms, 432 k-points) to 24 s (12 atoms, 60 k-points) on 4 vCPUs (Intel Xeon), summing to 6.1 min.", "Together these used 30 vCPU-minutes."]}}